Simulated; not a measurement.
{"formula": "YCu5Al7", "space_group": "Imm2", "property": "optical response and colour of a metal", "method": {"name": "r²SCAN", "program": "dft", "known_error": "In our tests on 21 metals, its reflectance near 633 nm missed the measured one by 4 percentage points in the median, but by 19 to 28 in copper, TiN and AuAl₂, and in an earlier test by 38 in VN."}, "notes": ["The spectrum is that of independent particles, without local fields or spin–orbit coupling. The free electrons' damping isn't calculated, but taken as 0.1 eV. The transitions between bands are smeared by 0.1 eV, and their lifetimes, which would smooth peaks and dips, are left out.", "A reflectance is a flat surface's at normal incidence, and the colour is that of its mirror reflection in daylight. They and ε are means over polarisations. The film is free-standing and has that mean ε, and the sunlight is AM1.5G. The sphere is far smaller than the wavelength, and a value for a range is a mean over photon energy. The dip is the lowest clear local minimum from 390 to 750 nm, and its place is only rough.", "r²SCAN puts the filled d bands of Cu too high, so any transitions from them begin too low, in a true metal by some tenths of an eV.", "The lowest plasmon is taken as the first energy at which ε₁ rises through zero with an ε₂ under 2, or under 5 if that zero is sharp. The strongest peak of energy loss can lie far higher. Over 8 eV ε₁ often grazes zero, so the plasmon can be many eV wide, and another zero could have counted. Its energy hasn't been tested against measurement."], "structure": {"cell": {"a": 5.074, "b": 8.678, "c": 8.626}, "sites": [["Y", "2a", 0, 0, 0], ["Cu", "2b", 0, 0.5, 0.2732], ["Cu", "8e", 0.2486, 0.2526, 0.7475], ["Al", "2a", 0, 0, 0.3501], ["Al", "2a", 0, 0, 0.655], ["Al", "2b", 0, 0.5, 0.7265], ["Al", "4d", 0, 0.2899, 0.4924], ["Al", "4d", 0, 0.3481, 0.0074]], "relaxed_in": "r²SCAN", "starting_structure": "a calculated one from the Materials Project"}, "values": {"unscreened_plasma_energy_of_free_electrons_eV": 4.72, "least_unscreened_plasma_energy_over_polarisations_eV": 4.09, "polarisation_of_plasmon_and_onset": "along a", "lowest_plasmon_eV": 16.01, "interband_onset_eV": null, "reflectance_percent": {"450 nm": 62, "550 nm": 62, "633 nm": 61, "650 nm": 60}, "permittivity_at_633_nm": {"ε1": 2.0, "ε2": 34}, "dip_in_reflectance": {"wavelength_nm": 720, "reflectance_percent": 59}, "interband_ε2": {"0.5 eV": 75, "0.75 eV": 45, "1 eV": 32, "1.25 eV": 29, "1.5 eV": 30, "2 eV": 34, "3 eV": 22, "5 eV": 7.0}, "colour_CIELAB": {"L*": 83, "a*": 0, "b*": 0, "C*": 0}, "sunlight_absorbed_by_an_opaque_piece_percent": 36, "daylight_through_a_10_nm_film_percent": 14, "width_of_hyperbolic_range_eV": 0.0, "absorption_of_a_small_sphere_in_water_um2_per_um3": {"400 to 700 nm": 9.8, "700 to 1350 nm": 4.3}, "mean_interband_ε2_from_800_to_2500_nm": 39}, "ground_state": {"method": "r²SCAN", "program": "dft", "energy_above_hull_meV_per_atom": 0, "magnetic_order": "none"}, "notes_on_the_results": {"notes": ["The free electrons' plasma energy is 4.72 eV (5.4 along a, 4.5 along b and 4.1 along c). The plasmon is given for light polarised along a, where the crystal conducts best. With the transitions between bands, the lowest plasmon lies at 16.01 eV, where that polarisation's ε₁ rises through zero and ε₂, with the free electrons' part, is 0.48.", "For light polarised along a, the ε₂ of the transitions between bands is already over 1 at 0.3 eV, the lowest energy that is looked at, so no onset is given. A clear window, in which it stays under 1 just above the plasmon, is looked for only where the plasmon lies under 5 eV.", "At 633 nm, by axis, ε is −3.3 + 31i along a, 3.8 + 31i along b and 5.4 + 40i along c. Depending on the polarisation, it reflects 62% along a, 59% along b and 63% along c, a contrast of 4 points.", "The absorption of a small sphere of it in water has no strong, clear peak between 0.5 and 5 eV, but rises to 71 μm² per μm³ by 5 eV. The sphere's plasmon needs ε₁ near −3.5 and a small ε₂.", "From 1.11 eV to 2.16 eV, ε₁ is negative for one polarisation and positive for another. But to count as hyperbolic it has to be larger in size than ε₂ in both, and no such range is 0.05 eV wide. Within that stretch it comes nearest at 1.21 eV, where ε is −10 + 33i along a, 2.0 + 30i along b and 7.5 + 25i along c."]}, "run_times": {"this_property": ["r²SCAN single point with independent-particle optics (13 atoms, 320 k-points, 80-point k-mesh for the optics, 129 bands, k·p interpolation between the k-points): 87 s on 4 vCPUs (AMD EPYC)."]}}